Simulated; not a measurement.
{"formula": "RhTeBr", "space_group": "P3m1", "property": "relaxed structure and formation energy", "method": {"name": "r²SCAN+rVV10", "program": "dft", "known_error": "On layered crystals in our tests, it missed measured formation enthalpies by 0.08 eV per atom and volumes by 1.9% on average. Its competing phases and elements may have used any of our builds. Put on one zero, their energies agreed within 0.13 meV per atom in nine of ten, but about one magnetic run in fifty ended in another state."}, "notes": ["A learned potential took the relaxation's first steps, and DFT finished it. No distortion of lower symmetry was looked for, except any that an order of spins or orbitals brings, so the crystal may be unstable against one.", "The values with spin–orbit coupling rest on a further run, with no atom moved. All the others leave it out.", "The hull is built from a list of measured and predicted phases of these elements, in the same method. Most of those were relaxed by a learned potential and then loosely by DFT, which in a few left the potential's cell as it was.", "In our tests the cohesive energies of 22 transition metals missed by 0.4 eV per atom on average, and a compound carries its elements' errors in proportion.", "The formation energy is relative to fcc Rh, trigonal Te and solid Br₂."], "caution": "Some of these results are doubtful; see the notes after them.", "structure": {"cell": {"a": 3.737, "c": 6.238}, "sites": [["Rh", "1a", 0, 0, 0], ["Te", "1b", "1/3", "2/3", 0.2238], ["Br", "1c", "2/3", "1/3", 0.7497]], "relaxed_in": "r²SCAN+rVV10", "before_relaxation": {"source": "a calculated one from the Alexandria database", "space_group": "P3m1", "cell": {"a": 3.791, "c": 6.619}, "sites": [["Rh", "1a", 0, 0, 0], ["Te", "1b", "1/3", "2/3", 0.21], ["Br", "1c", "2/3", "1/3", 0.7652]]}}, "values": {"formation_energy_eV_per_atom": -0.533, "energy_above_hull_meV_per_atom": 5, "cohesive_energy_eV_per_atom": 3.8, "band_gap_eV": 0.96, "gap_is_direct": false, "least_direct_gap_eV": 1.39, "density_g_per_cm3": 6.83, "volume_Å3_per_atom": 25.15, "magnetic_order": "none", "formation_energy_with_spin_orbit_eV_per_atom": -0.524, "band_gap_with_spin_orbit_eV": 0.88, "least_direct_gap_with_spin_orbit_eV": 1.32, "dimensions_of_bonding": 2, "is_polar": true, "nearest_neighbours_Å": {"Rh–Te": 2.57, "Rh–Br": 2.66}, "neighbours": {"Rh": "3 Te at 2.57 Å and 3 Br at 2.66 Å [RhTe₃Br₃ octahedron]", "Te": "3 Rh at 2.57 Å", "Br": "3 Rh at 2.66 Å"}, "shortest_distances_of_other_pairs_Å": {"Rh–Rh": 3.74}, "lowest_mixture_of_other_formulas": [{"formula": "RhBr3", "space_group": "C2/m", "share_of_atoms": 0.444, "formation_energy_eV_per_atom": -0.563, "structure_is_from": "the Materials Project"}, {"formula": "RhTe2", "space_group": "C2/m", "share_of_atoms": 0.333, "formation_energy_eV_per_atom": -0.479, "structure_is_by_analogy": true}, {"formula": "RhTe", "space_group": "P2_1/c", "share_of_atoms": 0.222, "formation_energy_eV_per_atom": -0.406, "structure_is_by_analogy": true}], "energy_above_that_mixture_meV_per_atom": -32}, "notes_on_the_results": {"notes": ["Through its 3 Te and 3 Br, Rh shares edges with 6 Rh.", "The strongest bonds, judged by their lengths, form layers, and the shortest contact between those is Te–Br at 3.93 Å.", "The crystal lies 5 meV per atom above another structure of this formula, one built by analogy with a form of RhTeCl, in space group C2/m. That structure has a formation energy of −0.538 eV per atom and 25.1 Å³ per atom, and is listed with 6 atoms in its primitive cell. On its own mesh of k-points, that structure's gap is 0.8 eV in r²SCAN+rVV10 (a full calculation, which looks between those k-points, may find it up to 1 eV narrower, or closed).", "The RhTe₂ in the mixture lies 24 meV per atom below a measured form, which is in space group Pa-3 (COD 4124648).", "No moments survive from a start with parallel spins.", "The band gap is indirect, from a point near k = (0.05, 0, 0) to K. The least direct gap lies at a point near k = (0, 0.27, 0.32). Here k is in the reciprocal axes of the conventional cell.", "In our tests on compounds of Rh, Ir, Pd, Pt or Au with oxygen or a halogen, so narrow a gap in r²SCAN+rVV10 was typically 45 to 65% narrower than HSE06's, which may itself be too wide."]}, "run_times": {"relaxation_and_ground_state": ["The learned potential PET-MAD, first guess at the structure, which DFT may not use (3 atoms): 11 s on 4 vCPUs (AMD EPYC).", "r²SCAN+rVV10 single point, 3 runs (3 atoms): from 5 s (196 k-points) to 9 s (144 k-points, spin-polarised) on 4 vCPUs (AMD EPYC), summing to 22 s.", "r²SCAN+rVV10 relaxation, 3 runs (3 atoms): from 8 s (288 k-points, 3 steps) to 10 s (144 k-points, 7 steps) on 4 vCPUs (AMD EPYC), summing to 26 s.", "r²SCAN+rVV10 single point with band energies, 2 runs (3 atoms, 375 k-points): 7 s (bands at 53 k-points) and 8 s (bands at 208 k-points) on 4 vCPUs (AMD EPYC).", "r²SCAN+rVV10+SOC single point with band energies (3 atoms, 196 k-points, bands at 13 k-points): 9 s on 4 vCPUs (AMD EPYC).", "Together these used 5.5 vCPU-minutes."]}}